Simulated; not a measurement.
{"formula": "Ba2Ir3", "space_group": "Cmce", "property": "Bader charges", "method": {"name": "r²SCAN, with Bader's analysis of the density", "program": "our DFT code", "known_error": "In our tests on over 100 crystals, our DFT code's and VASP's mean charges of an element differed by 0.01 e in the median, and by about 0.3 e at most, in perchlorates, where our DFT code's match a calculation with all the electrons."}, "notes": ["A Bader charge is not an oxidation state: in a salt it's usually smaller, and in an alloy it also counts how the atoms share the space.", "Our own script averages the atoms' charges, and gives any maximum of the density on a bond between two like atoms of a non-metal or metalloid to those atoms.", "Electrons between the atoms, as in an electride, count as an atom's unless the density has a maximum there.", "The values leave out spin–orbit coupling."], "caution": "The crystal's structure or ground state is in some doubt; see the notes after the results.", "structure": {"cell": {"a": 5.182, "b": 11.478, "c": 8.369}, "sites": [["Ba", "8f", 0, 0.156, 0.4086], ["Ir", "4a", 0, 0, 0], ["Ir", "8e", 0.25, 0.4227, 0.25]], "relaxed_in": "r²SCAN", "starting_structure": "a calculated one from the Alexandria database"}, "values": {"mean_charges_e": {"Ba": 1.2, "Ir": -0.8}, "mean_basin_volumes_Å3": {"Ba": 25.4, "Ir": 24.5}}, "ground_state": {"method": "r²SCAN", "program": "our DFT code", "energy_above_hull_meV_per_atom": 93, "magnetic_order": "none"}, "notes_on_the_results": {"notes": ["The remaining notes are on the crystal's structure and ground state.", "Learned potentials relaxed some other structures of this formula and put them higher, and DFT didn't calculate them, so one may still be lower."]}, "run_times": {"this_property": ["Our DFT code, r²SCAN single point with Bader charges (10 atoms, 400 k-points): 22 s on 4 vCPUs (AMD EPYC)."]}}